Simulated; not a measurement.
{"formula": "Na2SrCaF8", "space_group": "Imm2", "property": "band gap", "method": {"name": "HSE06, without phonons or spin–orbit coupling", "program": "dft", "known_error": "In our tests HSE06 left no gap in two magnets that are measured to have one of about 1 eV or more."}, "notes": ["The calculation keeps the crystal's symmetry, so it could miss a gap that needs orbitals or charges to order, or atoms to pair.", "The remaining notes are on the crystal's structure and ground state.", "r²SCAN can give a metal moments that are too large, or that the real one lacks, and can choose the wrong order."], "caution": "The crystal's structure or ground state is in some doubt; see the notes after the results.", "values": {"band_gap_eV": 0.0, "sizes_of_the_largest_moments_within_atomic_spheres_μB": {"F": 0.28}}, "structure": {"cell": {"a": 4.903, "b": 5.835, "c": 11.727}, "sites": [["Na", "2a", 0, 0, 0], ["Na", "2b", 0, 0.5, 0.2574], ["Sr", "2a", 0, 0, 0.5073], ["Ca", "2b", 0, 0.5, 0.7501], ["F", "8e", 0.2428, 0.2547, 0.874], ["F", "8e", 0.246, 0.2406, 0.1324]], "relaxed_in": "r²SCAN", "starting_structure": "a calculated one from the Alexandria database"}, "ground_state": {"method": "r²SCAN", "program": "dft", "energy_above_hull_meV_per_atom": 83, "band_gap_eV": 0.0, "magnetic_order": "antiferromagnetic", "kind_of_order_is_decided_in_this_method": false}, "notes_on_the_results": {"notes": ["The remaining notes are on the crystal's structure and ground state.", "The magnetic order is undecided, since the lowest states are too close to rank with confidence.", "The crystal's carriers and moments are those of holes in its anions' p bands. A functional without exact exchange spreads such holes too far, and so can a hybrid on the same symmetric structure. A real crystal would probably trap them, on single anions or in bonds between two, and not be a magnetic metal."]}, "run_times": {"this_property": ["HSE06 single point with band energies (12 atoms, 135 k-points, bands at 7 k-points, spin-polarised): 2.1 min on 16 vCPUs (Intel Xeon)."]}}